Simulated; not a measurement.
{"formula": "Cs2KUSe4", "space_group": "P2/m", "property": "magnetic ground state among collinear orders", "method": {"name": "r²SCAN+rVV10", "program": "dft", "known_error": "On compounds of Ce, Yb and the actinides in our tests, it told rightly whether a magnet has a net moment or is an antiferromagnet in 29 of 41, and gave moments to 30 of 43 that have no magnetic order. Its competing phases and elements may have used any of our builds. Put on one zero, their energies agreed within 0.13 meV per atom in nine of ten, but about one magnetic run in fifty ended in another state."}, "notes": ["The moments are spins alone, and a site's is that within a sphere whose radius is about 0.4 of its atom's shortest bond.", "A label such as Se1 counts that element's sites, in the structure's order.", "The values with spin–orbit coupling rest on a further run, with no atom moved and the spins started along c. All the others leave it out. A small change in an actinide's spin doesn't show that the coupling matters little.", "A partly filled 5f shell has several states in r²SCAN, and a calculation can end in one that is up to 0.1 eV per atom above the lowest, with another gap and another ranking of the magnetic orders.", "The moments on uranium are the spins alone, without the orbital moment, which opposes the spin and is usually as large or larger. The real moments on uranium, and their order, may be quite different, or they may vanish.", "r²SCAN puts the filled 5f levels of uranium too high and the empty ones too low, so the real gap may be much wider than r²SCAN's.", "With spin–orbit coupling a gap in r²SCAN+rVV10 is usually too narrow, so it needn't be nearer the real one than the gap without."], "caution": "Some of these results are doubtful; see the notes after them.", "values": {"magnetic_order": "antiferromagnetic", "kind_of_order_is_decided_in_this_method": true, "net_moment_μB_per_formula_unit": 0.0, "site_moments_μB": {"U": [1.33, -1.33], "Se1": [0.08, -0.08]}, "with_spin_orbit": {"sizes_of_spin_moments_μB": {"U": 1.2}}, "without_it_on_the_same_k_points": {"sizes_of_spin_moments_μB": {"U": 1.33}}, "list_of_orders": [{"order": "the ground state's order (spins opposed in all of the U–U pairs at 4.37 Å, none at 7.90 Å and none at 8.55 Å)", "energy_meV_per_magnetic_atom": -6.6}, {"order": "spins opposed in all of the U–U pairs at 4.37 Å, all at 7.90 Å and none at 8.55 Å", "energy_meV_per_magnetic_atom": -6.3}, {"order": "spins opposed in all of the U–U pairs at 4.37 Å, none at 7.90 Å and all at 8.55 Å", "energy_meV_per_magnetic_atom": -5.7}, {"order": "spins opposed in all of the U–U pairs at 4.37 Å, all at 7.90 Å and all at 8.55 Å", "energy_meV_per_magnetic_atom": -5.0}, {"order": "parallel spins", "energy_meV_per_magnetic_atom": 0}]}, "structure": {"cell": {"a": 7.902, "b": 4.367, "c": 8.554, "beta": 106.92}, "sites": [["Cs", "1a", 0, 0, 0], ["Cs", "1e", 0.5, 0.5, 0], ["K", "1f", 0, 0.5, 0.5], ["U", "1g", 0.5, 0, 0.5], ["Se", "2m", 0.2852, 0, 0.6895], ["Se", "2n", 0.3046, 0.5, 0.3164]], "relaxed_in": "r²SCAN+rVV10", "starting_structure": "a calculated one from the Alexandria database"}, "ground_state": {"method": "r²SCAN+rVV10", "program": "dft", "energy_above_hull_meV_per_atom": 20}, "notes_on_the_results": {"notes": ["By their coarse meshes of k-points, the list's energies can be several meV off.", "Spins are opposed in all of the U–U pairs at 4.37 Å. The spins form alternating (010) layers, 4.4 Å apart.", "This is the lowest state found from nine collinear starts. The list's distances and energies, per U, are from rougher runs with fewer k-points, on the structure relaxed from parallel spins. With the full k-points, and relaxed only where that promised a gain, this state lies 5.7 meV per U below parallel spins. Relaxing this order promised next to no gain, so its structure is the one to which the parallel start relaxed. The list leaves out further states, from −1.6 up."]}}